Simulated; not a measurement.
{"formula": "PtAlO2", "space_group": "P6_3/mmc", "property": "relaxed structure and formation energy", "method": {"name": "r²SCAN", "program": "dft", "known_error": "On oxides and halides in our tests, it missed measured formation enthalpies by 0.07 eV per atom and volumes by 1% on average. Its competing phases and elements may have used any of our builds. Put on one zero, their energies agreed within 0.13 meV per atom in nine of ten, but about one magnetic run in fifty ended in another state."}, "notes": ["A learned potential took the relaxation's first steps, and DFT finished it. No distortion of lower symmetry was looked for, except any that an order of spins or orbitals brings, so the crystal may be unstable against one.", "The values with spin–orbit coupling rest on a further run, with no atom moved. All the others leave it out.", "The hull is built from a list of measured and predicted phases of these elements, in the same method. Most of those were relaxed by a learned potential and then loosely by DFT, which in a few left the potential's cell as it was.", "In our tests the cohesive energies of 22 transition metals missed by 0.4 eV per atom on average, and a compound carries its elements' errors in proportion.", "The states at the Fermi level are averaged over about 0.1 eV.", "The formation energy is relative to fcc Pt, fcc Al and O₂ molecules.", "Our list of phases has no other structure of this formula, so none was compared."], "structure": {"cell": {"a": 2.825, "c": 12.004}, "sites": [["Pt", "2c", "1/3", "2/3", 0.25], ["Al", "2a", 0, 0, 0], ["O", "4f", "1/3", "2/3", 0.0799]], "relaxed_in": "r²SCAN", "before_relaxation": {"source": "a calculated one from the Alexandria database", "space_group": "P6_3/mmc", "cell": {"a": 2.856, "c": 12.111}, "sites": [["Pt", "2c", "1/3", "2/3", 0.25], ["Al", "2a", 0, 0, 0], ["O", "4f", "1/3", "2/3", 0.0797]]}}, "values": {"formation_energy_eV_per_atom": -2.201, "energy_above_hull_meV_per_atom": 0, "cohesive_energy_eV_per_atom": 5.94, "band_gap_eV": 0.0, "states_at_fermi_level_per_eV_per_atom": 0.12, "unenhanced_sommerfeld_coefficient_mJ_per_K2_per_mol_of_atoms": 0.29, "density_g_per_cm3": 10.17, "volume_Å3_per_atom": 10.37, "magnetic_order": "none", "list_of_orders": [{"order": "parallel spins", "energy_meV_per_magnetic_atom": -1.3}, {"order": "no moments", "energy_meV_per_magnetic_atom": 0}], "formation_energy_with_spin_orbit_eV_per_atom": -2.195, "band_gap_with_spin_orbit_eV": 0.0, "states_at_fermi_level_with_spin_orbit_per_eV_per_atom": 0.11, "dimensions_of_bonding": 3, "is_polar": false, "nearest_neighbours_Å": {"Al–O": 1.89, "Pt–O": 2.04}, "neighbours": {"Pt": "2 O at 2.04 Å (180° apart) and 6 Pt at 2.82 Å", "Al": "6 O at 1.89 Å [AlO₆ octahedron, angles 83 to 97°]", "O": "3 Al at 1.89 Å and 1 Pt at 2.04 Å"}, "shortest_distances_of_other_pairs_Å": {"Al–Al": 2.82, "Pt–Al": 3.42}, "lowest_mixture_of_other_formulas": [{"formula": "Al2O3", "space_group": "R-3c", "share_of_atoms": 0.625, "formation_energy_eV_per_atom": -3.308, "structure_is_from": "the Materials Project"}, {"formula": "Pt3O4", "space_group": "Pm-3n", "share_of_atoms": 0.219, "formation_energy_eV_per_atom": -0.575, "structure_is_from": "the Materials Project"}, {"formula": "Pt", "share_of_atoms": 0.156}], "energy_above_that_mixture_meV_per_atom": -7}, "notes_on_the_results": {"notes": ["Through its 6 O, Al shares edges with 6 Al. That count leaves out Pt.", "The relaxed crystal is itself among the listed phases, one from Alexandria.", "This is the lowest state found from five collinear starts. The list's distances and energies, per Pt, are from rougher runs with fewer k-points, on the structure relaxed from parallel spins. With the two compared states relaxed and with the full k-points, none of them keeps its moments."]}, "run_times": {"relaxation_and_ground_state": ["The learned potential PET-MAD, first guess at the structure, which DFT may not use (8 atoms): 11 s on 4 vCPUs (AMD EPYC).", "r²SCAN single point, 10 runs: from 4 s (8 atoms, 432 k-points, light settings) to 17 s (8 atoms, 1,156 k-points, spin-polarised) on 4 vCPUs (AMD EPYC), summing to 87 s.", "r²SCAN single point (32 atoms, 108 k-points, spin-polarised, light settings): 12 s on 16 vCPUs (AMD EPYC).", "r²SCAN relaxation (8 atoms, 507 k-points, 7 steps): 10 s on 4 vCPUs (AMD EPYC).", "r²SCAN relaxation (8 atoms, 1,156 k-points, 5 steps): 9 s on 16 vCPUs (AMD EPYC).", "r²SCAN single point with band energies (8 atoms, 784 k-points, bands at 244 k-points): 12 s on 4 vCPUs (AMD EPYC).", "r²SCAN single point with density of states (8 atoms, 300 k-points, 2,400-point k-mesh for the density of states): 8 s on 4 vCPUs (AMD EPYC).", "r²SCAN+SOC single point with density of states (8 atoms, 300 k-points, 2,400-point k-mesh for the density of states): 13 s on 16 vCPUs (AMD EPYC).", "Together these used 18 vCPU-minutes."]}}